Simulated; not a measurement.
{"formula": "Cs2RbAsCl6", "space_group": "Fm-3m", "property": "band gap", "method": {"name": "HSE06, without phonons or spin–orbit coupling, but for the values that name the coupling", "program": "dft"}, "values": {"band_gap_eV": 4.28, "gap_type": "direct", "valence_top_at": "L", "conduction_bottom_at": "L", "least_direct_gap_eV": 4.28, "band_gap_with_spin_orbit_eV": 4.24}, "structure": {"cell": {"a": 11.025}, "sites": [["Cs", "8c", 0.25, 0.25, 0.25], ["Rb", "4a", 0, 0, 0], ["As", "4b", 0.5, 0.5, 0.5], ["Cl", "24e", 0.2747, 0, 0]], "relaxed_in": "r²SCAN+rVV10", "starting_structure": "a calculated one from the Open Quantum Materials Database"}, "ground_state": {"method": "r²SCAN+rVV10", "program": "dft", "energy_above_hull_meV_per_atom": 54, "band_gap_eV": 3.66, "magnetic_order": "none"}, "notes_on_the_results": {"notes": ["The gap with spin–orbit coupling is HSE06's, less the 0.04 eV that the coupling takes from the gap in r²SCAN on this structure."], "on_the_method": {"known_error": "In our tests on ten ionic halides to which it gave 4 to 6 eV, HSE06 was 1.1 to 2.6 eV narrower than the measured band gap."}}, "run_times": {"this_property": ["HSE06 single point with band energies (10 atoms, 16 k-points, bands at 2 k-points): 19 s on 16 vCPUs (Intel Xeon).", "r²SCAN single point, 2 runs (10 atoms): 7 s (3×3×3 k-mesh) and 10 s (5×5×5 k-mesh) on 4 vCPUs (Intel Xeon).", "r²SCAN single point with band energies, 2 runs (10 atoms, 3×3×3 k-mesh): 9 s (bands at 3 k-points) and 14 s (bands at 21 k-points) on 4 vCPUs (Intel Xeon).", "r²SCAN+SOC single point with band energies (10 atoms, 3×3×3 k-mesh, with a search for the band edges over many further k-points): 4 s on 16 vCPUs (AMD EPYC).", "Together these used 8.8 vCPU-minutes.", "Of these, the runs added for a study of the band edges with spin–orbit coupling (methods run: r²SCAN, r²SCAN+SOC) used 3.7 vCPU-minutes.", "A calculation may also rest on runs that weren't added for it."]}}